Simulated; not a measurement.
{"material": "AgMg(110) on NiGe(111) (MnP structure)", "family": "metal films on silicides and a germanide", "design": {"metal": "AgMg(110)", "substrate": "NiGe(111)"}, "interface": "AgMg(110) on NiGe(111) (MnP structure)", "metal_structure": "caesium chloride", "model": "A clean film on a clean face, at 0 K. It is strained to a common cell with at least six of its atoms to a layer, and never to a smaller one or a multiple of that, even where the two lattices match, so it usually meets the face at many different sites. The work of adhesion is the work to part them, or twice the metal's surface energy if that is less. The contact angle follows from it by the Young–Dupré equation.", "method": "r²SCAN+rVV10 with PAW at 450 eV, in the DFT code. The learned potential PET-MAD searched for the face's reconstruction and the film's placing, and DFT relaxed the lowest that it found, with the ceramic's lower half held and the film's outer layers rigid. There is no dipole correction. Each material's crystal and surface energy, and an insulator's band edges, were calculated once beforehand, and aren't among this design's timed runs.", "check_against_measurements": {"summary": "No measurement of wetting was found for these crystals, so the values are unchecked. On insulating oxides and halides, the same method's changes were 0.73 J/m² off, against 0.84 for predicting none.", "properties": {}}, "warnings": ["The film is perfectly ordered, and none of its elements is let gather at a face. Its contact angle is only formal."], "work_of_adhesion_J_per_m2": 1.94, "work_to_part_J_per_m2": 1.94, "work_to_part_before_sides_relax_J_per_m2": 2.15, "work_to_part_by_PET_MAD_J_per_m2": 1.66, "contact_angle_degrees": 38, "metal_surface_energy_J_per_m2": 1.09, "ceramic_surface_energy_mean_of_both_faces_J_per_m2": 1.65, "first_layer_above_highest_ceramic_atom_angstrom": 2.09, "first_layer_to_nearest_ceramic_atom": {"Ag–Ge": {"least_angstrom": 2.51, "mean_angstrom": 2.66}, "Ag–Ni": {"least_angstrom": 2.77, "mean_angstrom": 3.32}, "Mg–Ge": {"least_angstrom": 2.69, "mean_angstrom": 2.78}, "Mg–Ni": {"least_angstrom": 2.63, "mean_angstrom": 3.04}}, "in_the_top_angstrom_of_a_cell_of_the_bare_face": "3 Ge", "area_angstrom2": 122.4, "film_principal_strains": [0.0293, -0.0275], "angle_as_laid_between_film_shortest_in_plane_bond_and_face_shortest_repeat_degrees": 33.5, "k_mesh": [3, 2, 1], "crystals": ["NiGe is indexed in Pnma, with a = 5.301 Å, b = 3.433 Å, c = 5.782 Å, as DFT relaxed it. It started from the Crystallography Open Database's entry 9008935, which PET-MAD relaxed first.", "AgMg is indexed in Pm-3m, with a = 3.288 Å, as DFT relaxed it. It started from the Crystallography Open Database's entry 1509456, which PET-MAD relaxed first."], "structure_relaxed_by_PET_MAD": {"cell_angstrom": [[4.449, 6.46, 0.0], [-14.497, 6.46, 0.0], [0.0, 0.0, 29.065]], "elements": ["Ge", "Ge", "Ge", "Ni", "Ni", "Ni", "Ge", "Ge", "Ge", "Ge", "Ge", "Ge", "Ni", "Ni", "Ni", "Ge", "Ge", "Ge", "Ni", "Ni", "Ni", "Ni", "Ni", "Ni", "Ge", "Ge", "Ge", "Ni", "Ni", "Ni", "Ge", "Ge", "Ge", "Ge", "Ge", "Ge", "Ni", "Ni", "Ni", "Ge", "Ge", "Ge", "Ni", "Ni", "Ni", "Ni", "Ni", "Ni", "Ge", "Ge", "Ge", "Ni", "Ni", "Ni", "Ge", "Ge", "Ge", "Ge", "Ge", "Ge", "Ni", "Ni", "Ni", "Ge", "Ge", "Ge", "Ni", "Ni", "Ni", "Ni", "Ni", "Ni", "Ge", "Ge", "Ge", "Ni", "Ni", "Ni", "Ge", "Ge", "Ge", "Ge", "Ge", "Ge", "Ni", "Ni", "Ni", "Ge", "Ge", "Ge", "Ni", "Ni", "Ni", "Ni", "Ni", "Ni", "Mg", "Mg", "Mg", "Mg", "Mg", "Mg", "Mg", "Mg", "Ag", "Ag", "Ag", "Ag", "Ag", "Ag", "Ag", "Ag", "Mg", "Mg", "Mg", "Mg", "Mg", "Mg", "Mg", "Mg", "Ag", "Ag", "Ag", "Ag", "Ag", "Ag", "Ag", "Ag", "Mg", "Mg", "Mg", "Mg", "Mg", "Mg", "Mg", "Mg", "Ag", "Ag", "Ag", "Ag", "Ag", "Ag", "Ag", "Ag", "Mg", "Mg", "Mg", "Mg", "Mg", "Mg", "Mg", "Mg", "Ag", "Ag", "Ag", "Ag", "Ag", "Ag", "Ag", "Ag"], "positions_angstrom": [[-7.683, 9.446, 5.5], [0.499, 2.986, 5.5], [-5.816, 2.986, 5.5], [-9.354, 11.095, 5.874], [-1.172, 4.635, 5.874], [-7.488, 4.635, 5.874], [-12.302, 6.414, 5.765], [0.329, 6.414, 5.765], [-5.986, 6.414, 5.765], [-9.678, 5.435, 5.924], [2.953, 5.435, 5.924], [-3.363, 5.435, 5.924], [-8.245, 7.219, 6.163], [-0.063, 0.759, 6.163], [-1.93, 7.219, 6.163], [-3.852, 8.741, 6.201], [-10.167, 8.741, 6.201], [-1.985, 2.28, 6.201], [-6.076, 8.438, 6.999], [-12.392, 8.438, 6.999], [-4.21, 1.978, 6.999], [-7.027, 11.04, 7.229], [1.155, 4.58, 7.229], [-5.161, 4.58, 7.229], [-9.321, 10.704, 8.124], [-1.139, 4.244, 8.124], [-7.454, 4.244, 8.124], [-9.28, 5.814, 8.326], [3.351, 5.814, 8.326], [-2.964, 5.814, 8.326], [-7.847, 7.64, 8.425], [0.335, 1.18, 8.425], [-1.531, 7.64, 8.425], [-5.253, 6.604, 8.519], [-11.569, 6.604, 8.519], [1.062, 6.604, 8.519], [-3.834, 8.442, 8.674], [-10.15, 8.442, 8.674], [-1.968, 1.981, 8.674], [-5.641, 9.999, 8.74], [-11.957, 9.999, 8.74], [-3.775, 3.539, 8.74], [-7.908, 9.653, 9.642], [0.274, 3.192, 9.642], [-6.042, 3.192, 9.642], [-8.889, 12.265, 9.914], [-0.708, 5.805, 9.914], [-7.023, 5.805, 9.914], [-9.251, 5.473, 10.681], [3.347, 5.43, 10.633], [-2.943, 5.482, 10.683], [-4.803, 6.913, 10.825], [-11.104, 6.91, 10.783], [1.504, 6.869, 10.789], [-3.408, 8.817, 10.971], [-9.727, 8.83, 10.94], [-1.587, 2.366, 10.939], [-6.896, 7.836, 11.465], [-13.28, 7.802, 11.28], [-0.606, 7.787, 11.458], [-5.672, 9.749, 11.075], [-12.026, 9.724, 11.088], [-3.839, 3.273, 11.088], [-7.65, 11.136, 11.562], [0.473, 4.641, 11.565], [-5.821, 4.648, 11.573], [-8.071, 4.28, 12.333], [-9.908, 10.79, 12.261], [-1.798, 4.246, 12.317], [-2.566, 7.12, 12.402], [-8.846, 7.125, 12.356], [-0.753, 0.621, 12.256], [-5.374, 6.55, 14.325], [-11.715, 6.637, 14.404], [1.038, 6.447, 14.422], [-7.204, 8.093, 14.163], [-13.471, 8.114, 13.659], [-0.84, 7.976, 14.15], [-5.756, 9.986, 14.229], [-12.065, 9.864, 14.318], [-3.857, 3.385, 14.138], [-9.267, 9.039, 13.797], [-1.131, 2.377, 14.001], [-2.94, 8.937, 14.011], [-7.971, 10.868, 14.026], [0.201, 4.237, 13.941], [-6.08, 4.335, 14.035], [-9.998, 12.366, 14.13], [-1.712, 5.718, 14.182], [-8.067, 5.813, 14.171], [-10.367, 5.404, 12.909], [2.295, 5.258, 12.89], [-4.034, 5.322, 12.901], [-4.849, 8.283, 12.941], [-11.138, 8.228, 12.852], [-3.007, 1.669, 12.879], [5.08, 11.303, 16.583], [0.466, 8.13, 16.537], [-4.444, 8.107, 16.446], [0.213, 11.383, 16.401], [-4.571, 11.212, 16.536], [-9.195, 11.274, 16.462], [-4.658, 14.383, 16.345], [5.191, 8.131, 16.29], [2.912, 6.501, 16.533], [2.692, 9.856, 16.435], [-2.056, 9.585, 16.53], [2.529, 13.002, 16.643], [-2.281, 12.866, 16.612], [-6.932, 12.93, 16.912], [-6.895, 9.64, 16.608], [-6.985, 16.141, 16.825], [2.937, 4.907, 18.956], [2.78, 8.13, 18.845], [-1.949, 8.098, 18.938], [2.658, 11.316, 18.9], [-2.114, 11.271, 18.896], [-6.869, 11.23, 18.988], [-2.271, 14.495, 18.922], [-6.983, 14.544, 19.046], [0.477, 6.501, 18.871], [0.337, 9.749, 18.805], [-4.409, 9.633, 18.852], [0.202, 12.915, 18.81], [-4.568, 12.88, 18.81], [-9.305, 12.997, 18.737], [-4.697, 16.096, 18.734], [5.104, 9.671, 18.815], [5.01, 11.304, 21.241], [0.417, 8.074, 21.241], [-4.32, 8.074, 21.241], [0.273, 11.304, 21.241], [-4.464, 11.304, 21.241], [-9.2, 11.304, 21.241], [-4.607, 14.535, 21.241], [5.154, 8.074, 21.241], [2.857, 6.459, 21.241], [2.713, 9.689, 21.241], [-2.023, 9.689, 21.241], [2.57, 12.92, 21.241], [-2.167, 12.92, 21.241], [-6.904, 12.92, 21.241], [-6.76, 9.689, 21.241], [-7.047, 16.15, 21.241], [2.929, 4.844, 23.565], [2.785, 8.074, 23.565], [-1.951, 8.074, 23.565], [2.641, 11.304, 23.565], [-2.095, 11.304, 23.565], [-6.832, 11.304, 23.565], [-2.239, 14.535, 23.565], [-6.976, 14.535, 23.565], [0.489, 6.459, 23.565], [0.345, 9.689, 23.565], [-4.392, 9.689, 23.565], [0.201, 12.92, 23.565], [-4.535, 12.92, 23.565], [-9.272, 12.92, 23.565], [-4.679, 16.15, 23.565], [5.082, 9.689, 23.565]]}, "structure_relaxed_by_DFT": {"cell_angstrom": [[4.449, 6.46, 0.0], [-14.497, 6.46, 0.0], [0.0, 0.0, 29.065]], "elements": ["Ge", "Ge", "Ge", "Ni", "Ni", "Ni", "Ge", "Ge", "Ge", "Ge", "Ge", "Ge", "Ni", "Ni", "Ni", "Ge", "Ge", "Ge", "Ni", "Ni", "Ni", "Ni", "Ni", "Ni", "Ge", "Ge", "Ge", "Ni", "Ni", "Ni", "Ge", "Ge", "Ge", "Ge", "Ge", "Ge", "Ni", "Ni", "Ni", "Ge", "Ge", "Ge", "Ni", "Ni", "Ni", "Ni", "Ni", "Ni", "Ge", "Ge", "Ge", "Ni", "Ni", "Ni", "Ge", "Ge", "Ge", "Ge", "Ge", "Ge", "Ni", "Ni", "Ni", "Ge", "Ge", "Ge", "Ni", "Ni", "Ni", "Ni", "Ni", "Ni", "Ge", "Ge", "Ge", "Ni", "Ni", "Ni", "Ge", "Ge", "Ge", "Ge", "Ge", "Ge", "Ni", "Ni", "Ni", "Ge", "Ge", "Ge", "Ni", "Ni", "Ni", "Ni", "Ni", "Ni", "Mg", "Mg", "Mg", "Mg", "Mg", "Mg", "Mg", "Mg", "Ag", "Ag", "Ag", "Ag", "Ag", "Ag", "Ag", "Ag", "Mg", "Mg", "Mg", "Mg", "Mg", "Mg", "Mg", "Mg", "Ag", "Ag", "Ag", "Ag", "Ag", "Ag", "Ag", "Ag", "Mg", "Mg", "Mg", "Mg", "Mg", "Mg", "Mg", "Mg", "Ag", "Ag", "Ag", "Ag", "Ag", "Ag", "Ag", "Ag", "Mg", "Mg", "Mg", "Mg", "Mg", "Mg", "Mg", "Mg", "Ag", "Ag", "Ag", "Ag", "Ag", "Ag", "Ag", "Ag"], "positions_angstrom": [[-7.683, 9.446, 5.5], [0.499, 2.986, 5.5], [-5.816, 2.986, 5.5], [-9.354, 11.095, 5.874], [-1.172, 4.635, 5.874], [-7.488, 4.635, 5.874], [-12.302, 6.414, 5.765], [0.329, 6.414, 5.765], [-5.986, 6.414, 5.765], [-9.678, 5.435, 5.924], [2.953, 5.435, 5.924], [-3.363, 5.435, 5.924], [-8.245, 7.219, 6.163], [-0.063, 0.759, 6.163], [-1.93, 7.219, 6.163], [-3.852, 8.741, 6.201], [-10.167, 8.741, 6.201], [-1.985, 2.28, 6.201], [-6.076, 8.438, 6.999], [-12.392, 8.438, 6.999], [-4.21, 1.978, 6.999], [-7.027, 11.04, 7.229], [1.155, 4.58, 7.229], [-5.161, 4.58, 7.229], [-9.321, 10.704, 8.124], [-1.139, 4.244, 8.124], [-7.454, 4.244, 8.124], [-9.28, 5.814, 8.326], [3.351, 5.814, 8.326], [-2.964, 5.814, 8.326], [-7.847, 7.64, 8.425], [0.335, 1.18, 8.425], [-1.531, 7.64, 8.425], [-5.253, 6.604, 8.519], [-11.569, 6.604, 8.519], [1.062, 6.604, 8.519], [-3.834, 8.442, 8.674], [-10.15, 8.442, 8.674], [-1.968, 1.981, 8.674], [-5.641, 9.999, 8.74], [-11.957, 9.999, 8.74], [-3.775, 3.539, 8.74], [-7.908, 9.653, 9.642], [0.274, 3.192, 9.642], [-6.042, 3.192, 9.642], [-8.889, 12.265, 9.914], [-0.708, 5.805, 9.914], [-7.023, 5.805, 9.914], [-9.257, 5.452, 10.671], [3.341, 5.402, 10.626], [-2.948, 5.443, 10.684], [-4.785, 6.897, 10.814], [-11.094, 6.909, 10.769], [1.523, 6.86, 10.78], [-3.393, 8.795, 10.975], [-9.716, 8.817, 10.946], [-1.571, 2.349, 10.949], [-6.894, 7.82, 11.451], [-13.293, 7.794, 11.259], [-0.605, 7.784, 11.47], [-5.679, 9.738, 11.078], [-12.03, 9.704, 11.083], [-3.834, 3.255, 11.093], [-7.679, 11.124, 11.551], [0.446, 4.606, 11.568], [-5.846, 4.633, 11.573], [-8.11, 4.25, 12.348], [-9.946, 10.758, 12.281], [-1.822, 4.21, 12.356], [-2.555, 7.076, 12.392], [-8.84, 7.092, 12.335], [-0.746, 0.574, 12.258], [-5.345, 6.559, 14.315], [-11.73, 6.621, 14.385], [1.028, 6.441, 14.411], [-7.184, 8.086, 14.097], [-13.461, 8.108, 13.65], [-0.821, 7.977, 14.109], [-5.724, 10.0, 14.143], [-12.048, 9.861, 14.258], [-3.835, 3.388, 14.093], [-9.264, 9.004, 13.805], [-1.113, 2.364, 13.946], [-2.915, 8.924, 13.957], [-7.961, 10.839, 13.975], [0.2, 4.23, 13.956], [-6.062, 4.331, 13.994], [-9.936, 12.345, 14.116], [-1.685, 5.721, 14.183], [-8.03, 5.807, 14.154], [-10.402, 5.413, 12.85], [2.253, 5.249, 12.845], [-4.056, 5.312, 12.864], [-4.83, 8.274, 12.908], [-11.131, 8.21, 12.827], [-2.993, 1.646, 12.859], [5.11, 11.317, 16.568], [0.507, 8.159, 16.489], [-4.402, 8.11, 16.411], [0.259, 11.4, 16.366], [-4.567, 11.204, 16.504], [-9.147, 11.256, 16.444], [-4.637, 14.375, 16.348], [5.21, 8.156, 16.266], [2.969, 6.485, 16.437], [2.73, 9.899, 16.359], [-2.002, 9.618, 16.477], [2.563, 13.037, 16.627], [-2.274, 12.858, 16.578], [-6.899, 12.926, 16.863], [-6.89, 9.604, 16.514], [-6.939, 16.128, 16.758], [2.95, 4.921, 18.88], [2.8, 8.14, 18.752], [-1.938, 8.109, 18.878], [2.667, 11.321, 18.831], [-2.1, 11.274, 18.829], [-6.854, 11.211, 18.907], [-2.26, 14.498, 18.844], [-6.972, 14.54, 18.981], [0.487, 6.514, 18.835], [0.343, 9.754, 18.774], [-4.384, 9.63, 18.818], [0.216, 12.925, 18.782], [-4.559, 12.864, 18.785], [-9.281, 12.99, 18.698], [-4.694, 16.09, 18.723], [5.135, 9.669, 18.78], [5.007, 11.306, 21.172], [0.414, 8.076, 21.172], [-4.322, 8.076, 21.172], [0.271, 11.306, 21.172], [-4.466, 11.306, 21.172], [-9.203, 11.306, 21.172], [-4.61, 14.536, 21.172], [5.151, 8.076, 21.172], [2.854, 6.461, 21.172], [2.711, 9.691, 21.172], [-2.026, 9.691, 21.172], [2.567, 12.921, 21.172], [-2.17, 12.921, 21.172], [-6.906, 12.921, 21.172], [-6.762, 9.691, 21.172], [-7.05, 16.151, 21.172], [2.926, 4.846, 23.497], [2.783, 8.076, 23.497], [-1.954, 8.076, 23.497], [2.639, 11.306, 23.497], [-2.098, 11.306, 23.497], [-6.834, 11.306, 23.497], [-2.241, 14.536, 23.497], [-6.978, 14.536, 23.497], [0.486, 6.461, 23.497], [0.342, 9.691, 23.497], [-4.394, 9.691, 23.497], [0.199, 12.921, 23.497], [-4.538, 12.921, 23.497], [-9.274, 12.921, 23.497], [-4.682, 16.151, 23.497], [5.079, 9.691, 23.497]]}, "run_times": ["search of a film's placings with PET-MAD (160 atoms): 145 s on 16 vCPUs (AMD EPYC).", "r²SCAN+rVV10 relaxation of a slab, 5 runs (64 to 160 atoms): 48 to 725 s each on 16 vCPUs (AMD EPYC, Intel Xeon)."]}